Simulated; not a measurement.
{"material": "amorphous Al₅₉Si₃₃La₈ oxide", "family": "silicate glasses and oxynitrides", "design": {"base": "Al", "second": "La", "second_percent": 8, "third": "Si", "third_percent": 33, "fourth": null, "fourth_percent": 0, "nitrogen": 0}, "nominal_atomic_percent": {"Al": 22.14, "La": 3.0, "O": 62.48, "Si": 12.38}, "method": "One cell of this glass, which learned potentials quenched from the melt and DFT then relaxed. One cell's values scatter about the glass's. Springs kept the hot anions from pairing. So fast a quench leaves more disorder than a real glass has, and the composition may really crystallise or unmix. VASP then calculated the cells in r²SCAN+rVV10 at one k-point, without spin. A cell counts as relaxed if no force is over 0.15 eV/Å. A learned potential proposes how the ions follow a strain or a field, and directions in which it slides are pinned. That can leave one cell's modulus a fifth too high. The moduli are Voigt's averages, an upper bound. Neighbours are counted within 1.32 times the cation's usual distance to its three nearest anions, and their means are over the cations. The mean bond length averages each kind of bond's median. The formation energy is from the elements' crystals and molecules, whose runs had their own cutoff and k-meshes, with no correction. The electrons' responses are plain r²SCAN's. The spectrum is of independent electrons on a finer mesh, with the empty bands raised by HSE06's shift. Tauc's line is fitted where α is 30,000 to 200,000 per cm, and no gap is given where it ends well below the cells' lowest transitions. The index is at 633 nm, from ε∞ in a finite field, with that spectrum's dispersion.", "check_against_measurements": {"summary": "Against measurements on dense films and bulk glasses of oxides and oxynitrides, this method's mean error, and its root-mean-square error in a change, were: density 1% low and 5% (45 cases); Young's modulus 18% low and 21% (29 cases); index 1% high and 3% (34 cases); dielectric constant κ 3% low and 37% (76 cases); Tauc gap 13% low and 23% (31 cases, and 1 with no value). Over amorphous materials of all sorts, they were 1% high and 2% for 50 bond lengths, and 1% high and 13% for 53 coordination numbers. No formation energy or thermal conductivity was compared.", "properties": {"density": {"bar": "met", "least_change_taken_as_resolved": "12%"}, "Young's modulus": {"bar": "missed, with an error in a change of 21% (23% among films), against a bar of 11% and 64% for predicting no change", "least_change_taken_as_resolved": "26%"}, "refractive index": {"bar": "missed, with an error in a change of 4.1% among films, against a bar of 3.5% and 19% for predicting no change", "least_change_taken_as_resolved": "7%"}, "dielectric constant κ": {"bar": "missed, with an error in a change of 37% (45% among films), against a bar of 15% and 90% for predicting no change", "least_change_taken_as_resolved": "45%"}, "Tauc gap": {"bar": "missed, with an error in a change of 23%, against a bar of 9% and 39% for predicting no change", "least_change_taken_as_resolved": "26%"}, "mean bond length": {"bar": "missed, with an error in a change of 2.7% among films, against a bar of 2% and 22% for predicting no change", "least_change_taken_as_resolved": "4%"}, "mean coordination number": {"bar": "missed, with an error in a change of 13% (15% among films), against a bar of 10% and 69% for predicting no change", "least_change_taken_as_resolved": "17%"}}}, "atoms_in_the_cell": {"Al": 21, "La": 3, "O": 60, "Si": 12}, "density_g_per_cm3": 3.225, "youngs_modulus_gpa": 103.87, "mean_coordination": 4.694, "mean_bond_length_angstrom": 1.878, "formation_energy_ev_per_atom": -3.17, "bulk_modulus_gpa": 76.49, "shear_modulus_gpa": 40.776, "failures": [], "structure_from_the_learned_potential": {"cubic_cell_side_angstrom": 10.56, "positions_angstrom": {"Al": [[8.835, 2.769, 3.182], [2.447, 8.532, 5.45], [8.314, 2.093, 6.017], [6.622, 4.891, 0.315], [4.163, 1.288, 3.264], [6.543, 0.347, 4.328], [8.978, 7.577, 5.383], [6.265, 7.316, 4.181], [9.733, 6.481, 10.543], [0.565, 8.103, 7.923], [6.228, 3.571, 4.472], [2.455, 3.857, 8.537], [9.788, 3.865, 0.876], [2.302, 5.081, 0.304], [9.836, 4.03, 8.285], [2.978, 1.826, 0.144], [2.516, 9.228, 2.438], [9.032, 1.536, 10.543], [3.288, 6.93, 8.058], [8.487, 5.619, 2.613], [1.958, 3.59, 5.969]], "La": [[1.057, 6.02, 2.945], [8.235, 9.831, 8.098], [7.285, 6.135, 7.796]], "O": [[2.043, 8.136, 3.733], [3.25, 4.752, 6.003], [9.807, 2.97, 9.807], [9.392, 6.047, 4.456], [6.573, 8.526, 8.767], [6.806, 2.053, 5.141], [2.742, 5.531, 9.033], [1.946, 7.541, 6.91], [4.166, 0.135, 7.386], [8.233, 0.696, 3.664], [6.536, 9.051, 0.871], [0.633, 7.348, 9.601], [4.146, 8.729, 5.727], [5.344, 4.162, 1.19], [2.114, 2.129, 5.042], [4.7, 0.587, 4.809], [1.499, 9.173, 0.728], [6.257, 6.498, 10.284], [4.253, 1.27, 9.719], [0.973, 3.706, 7.582], [9.456, 8.94, 4.443], [6.204, 9.049, 3.593], [7.285, 7.322, 5.68], [4.698, 3.131, 3.608], [2.564, 3.433, 10.219], [6.515, 10.103, 6.08], [3.127, 8.174, 9.288], [9.27, 4.915, 6.727], [5.983, 4.586, 5.892], [1.489, 1.014, 10.545], [9.12, 0.512, 6.078], [9.334, 3.085, 4.957], [2.433, 6.792, 0.936], [3.606, 2.139, 1.755], [4.765, 6.405, 7.276], [7.078, 6.575, 2.875], [0.529, 5.026, 0.464], [6.734, 4.014, 9.314], [7.536, 1.346, 9.655], [7.486, 3.934, 3.331], [5.699, 0.593, 2.535], [0.142, 0.73, 3.916], [1.656, 10.075, 5.665], [2.883, 4.616, 2.029], [9.588, 7.958, 7.053], [4.114, 9.139, 1.837], [5.886, 2.003, 7.788], [9.67, 10.498, 10.41], [8.349, 2.754, 7.643], [9.273, 5.505, 9.081], [3.347, 2.673, 7.633], [9.923, 4.208, 2.711], [4.769, 6.42, 4.533], [0.696, 9.718, 8.643], [0.864, 4.635, 5.033], [9.781, 6.758, 1.809], [2.579, 0.283, 3.257], [8.275, 4.905, 0.897], [9.097, 2.246, 1.532], [8.541, 7.812, 10.108]], "Si": [[4.174, 3.672, 2.119], [6.934, 7.974, 10.281], [4.639, 5.541, 5.871], [1.621, 0.688, 4.587], [4.37, 1.528, 8.152], [5.639, 9.536, 2.12], [0.688, 10.274, 10.163], [9.411, 10.521, 4.526], [7.066, 2.573, 8.7], [2.019, 7.84, 10.376], [4.875, 10.098, 6.08], [9.839, 4.656, 5.26]]}}, "structure_relaxed_by_dft": {"cubic_cell_side_angstrom": 10.549, "positions_angstrom": {"Al": [[8.818, 2.776, 3.185], [2.43, 8.528, 5.448], [8.306, 2.086, 6.012], [6.621, 4.9, 0.321], [4.152, 1.291, 3.273], [6.529, 0.341, 4.33], [8.96, 7.558, 5.374], [6.253, 7.298, 4.152], [9.729, 6.474, 10.533], [0.54, 8.07, 7.919], [6.22, 3.573, 4.482], [2.453, 3.858, 8.528], [9.786, 3.863, 0.881], [2.307, 5.077, 0.308], [9.825, 4.025, 8.277], [2.982, 1.822, 0.149], [2.513, 9.211, 2.428], [9.013, 1.542, 10.545], [3.283, 6.932, 8.043], [8.484, 5.626, 2.612], [1.968, 3.579, 5.966]], "La": [[1.061, 6.012, 2.945], [8.264, 9.84, 8.114], [7.281, 6.134, 7.788]], "O": [[2.03, 8.134, 3.733], [3.25, 4.752, 6.028], [9.789, 2.97, 9.803], [9.389, 6.037, 4.44], [6.589, 8.541, 8.754], [6.8, 2.051, 5.135], [2.743, 5.531, 9.02], [1.928, 7.531, 6.904], [4.162, 0.117, 7.388], [8.214, 0.689, 3.661], [6.541, 9.06, 0.869], [0.64, 7.33, 9.593], [4.13, 8.706, 5.72], [5.343, 4.161, 1.189], [2.127, 2.135, 5.009], [4.688, 0.586, 4.815], [1.493, 9.161, 0.724], [6.264, 6.505, 10.271], [4.263, 1.273, 9.717], [0.966, 3.703, 7.575], [9.442, 8.922, 4.44], [6.188, 9.035, 3.592], [7.268, 7.281, 5.644], [4.697, 3.134, 3.615], [2.575, 3.432, 10.21], [6.513, 10.086, 6.069], [3.131, 8.176, 9.271], [9.253, 4.907, 6.714], [5.979, 4.579, 5.908], [1.495, 1.009, 10.515], [9.121, 0.511, 6.07], [9.334, 3.07, 4.95], [2.441, 6.788, 0.937], [3.605, 2.137, 1.759], [4.766, 6.423, 7.268], [7.07, 6.582, 2.833], [0.534, 5.021, 0.469], [6.725, 4.017, 9.311], [7.522, 1.353, 9.649], [7.482, 3.952, 3.349], [5.688, 0.597, 2.545], [0.141, 0.726, 3.897], [1.652, 10.076, 5.66], [2.879, 4.609, 2.032], [9.559, 7.929, 7.043], [4.109, 9.125, 1.823], [5.869, 2.019, 7.769], [9.652, 10.494, 10.418], [8.342, 2.75, 7.637], [9.27, 5.503, 9.071], [3.319, 2.652, 7.621], [9.913, 4.207, 2.713], [4.766, 6.39, 4.513], [0.652, 9.689, 8.636], [0.872, 4.628, 5.031], [9.778, 6.758, 1.804], [2.58, 0.275, 3.244], [8.278, 4.904, 0.897], [9.084, 2.246, 1.544], [8.551, 7.817, 10.095]], "Si": [[4.175, 3.67, 2.124], [6.941, 7.982, 10.271], [4.64, 5.539, 5.876], [1.622, 0.69, 4.567], [4.36, 1.518, 8.143], [5.633, 9.532, 2.116], [0.678, 10.261, 10.156], [9.399, 10.505, 4.513], [7.052, 2.577, 8.689], [2.028, 7.833, 10.362], [4.87, 10.072, 6.078], [9.833, 4.646, 5.249]]}}, "run_times": ["melt and quench on the learned potential PET-MAD-S 1.6 (with VASP's single points, to correct its pressure), 6 runs (96 to 104 atoms): 5,811 to 6,595 s each on 4 vCPUs (AMD EPYC).", "r²SCAN+rVV10 relaxation in VASP, 6 runs (96 to 104 atoms): 240 to 811 s each on 16 vCPUs (AMD EPYC, Intel Xeon).", "r²SCAN response to a field in VASP, 4 runs (96 to 104 atoms): 890 to 1,945 s each on 16 vCPUs (AMD EPYC, Intel Xeon).", "r²SCAN+rVV10 force constants in VASP, 4 runs (96 to 104 atoms): 564 to 722 s each on 16 vCPUs (AMD EPYC).", "r²SCAN+rVV10 elastic constants in VASP, 6 runs (96 to 104 atoms): 744 to 1,269 s each on 16 vCPUs (AMD EPYC).", "HSE06 levels in VASP, 4 runs (96 to 104 atoms): 158 to 238 s each on 16 vCPUs (AMD EPYC).", "r²SCAN optical spectrum in VASP, 4 runs (96 to 104 atoms): 494 to 824 s each on 16 vCPUs (AMD EPYC, Intel Xeon)."]}